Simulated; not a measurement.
{"formula": "Mg4Pd2Sn3", "space_group": "C2/m", "property": "Mössbauer parameters", "of": {"nucleus": "119Sn"}, "method": {"name": "r²SCAN", "program": "dft", "known_error": "In our tests its isomer shifts missed 27 measured ones by 0.12 mm/s on average, and its splittings were typically a quarter off, and too large for tin(II)."}, "notes": ["The parameters are for atoms at rest. Velocities are for the γ ray of 23.87 keV. The splitting has the sign of eQVzz, for the excited level's tabulated quadrupole moment Q of −132 mb (Stone, IAEA, INDC(NDS)-0833, 2021). A site's number counts its element's sites in the structure's order.", "The isomer shift is against CaSnO₃ or SnO₂, from the density at the nucleus by a straight line that is fitted to the measured shifts of 27 sites. How well it ranks similar crystals hasn't been tested.", "Spin–orbit coupling is left out, which can move the gradients at and beside Sn. In our tests it moved some heavy elements' by next to nothing, and Bi's in Bi₂Se₃ by over half."], "structure": {"cell": {"a": 14.211, "b": 4.504, "c": 5.794, "beta": 94.9}, "sites": [["Mg", "4i", 0.2115, 0, 0.1513], ["Mg", "4i", 0.4142, 0, 0.6465], ["Pd", "4i", 0.405, 0, 0.1346], ["Sn", "2a", 0, 0, 0], ["Sn", "4i", 0.1639, 0, 0.6456]], "relaxed_in": "r²SCAN", "starting_structure": "a calculated one from the Alexandria database"}, "values": {"sites": {"Sn1": {"isomer_shift_mm_per_s": 1.86, "quadrupole_splitting_mm_per_s": 1.27, "Vzz_1e21_V_per_m2": -14.2, "asymmetry": 0.73, "Vzz_axis": "along b"}, "Sn2": {"isomer_shift_mm_per_s": 2.1, "quadrupole_splitting_mm_per_s": -1.0, "Vzz_1e21_V_per_m2": 12.0, "asymmetry": 0.18, "Vzz_axis": "at 61° to its shortest bond (to Pd)"}}, "mean_isomer_shift_mm_per_s": 2.02}, "ground_state": {"method": "r²SCAN", "program": "dft", "energy_above_hull_meV_per_atom": 81, "magnetic_order": "none"}, "notes_on_the_results": {"notes": ["By Löwdin's projections, Sn1's valence shell holds 1.56 s and 3.25 p electrons, of which the p orbital along the axis of Vzz holds 1.19 electrons, and the two across it 1.03 each on average; Sn2's valence shell holds 1.69 s and 3.58 p electrons, of which the p orbital along the axis of Vzz holds 1.05 electrons, and the two across it 1.26 each on average. These counts move charge from anions to cations, so they compare only between sites with like neighbours, and to about 0.03 electron. In our tests such counts followed large changes of a gradient, but not always those of about 10%. In a few test crystals an s electron was worth about +3.6 mm/s of shift, and a p electron −0.4."]}, "run_times": {"this_property": ["r²SCAN single point with electric field gradients, 2 runs (9 atoms): 17 s (1,152 k-points) and 41 s (2,240 k-points) on 16 vCPUs (AMD EPYC).", "r²SCAN single point (9 atoms, 540 k-points): 18 s on 16 vCPUs (AMD EPYC).", "Together these used 20 vCPU-minutes."]}}